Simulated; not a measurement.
{"material": "amorphous Tb₀.₉Sc₀.₁O₁.₅ on 4H-SiC", "family": "amorphous insulators on GaN and silicon carbide", "design": {"channel": "4H-SiC", "host": "Tb", "guest": "Sc", "share": 0.1, "nitrogen": 0}, "what": "one periodic stack of amorphous Tb₀.₉Sc₀.₁O₁.₅ and 4H-SiC(0001), with two interfaces", "formula": "Sc4Tb34C120H24O69Si120", "method": "Quenched from the melt with the learned potential PET-MAD, and partly relaxed in r²SCAN (our DFT code) with the channel's inner planes held. The barriers use this stack's line-up, HSE06 edges for the channel, and dielectric-dependent PBE0 edges for the vibrating glass. The channel is two mirrored halves, whose backs are capped with hydrogen and face each other across a gap.", "check_against_measurements": {"summary": "Barriers for holes were compared with 18 photoemission values from three groups, mostly of simple oxides on GaN. A change of insulator within one group's values was 0.63 eV off, against 1.03 eV for predicting no change, but among the metal oxides alone it was hardly better than predicting no change. Barriers for electrons failed the same check (1.6 eV off, no better than no change), and oxynitrides, the interface's own dipole and the other properties are unchecked.", "properties": {"barrier for holes": {"bar": "missed, with an error in a change of 0.63 eV, where 0.5 was allowed and predicting no change gives 1.03", "least_change_taken_as_resolved": "0.65 eV"}}, "failed": {"barrier for electrons": "an error in a change of 1.63 eV, against a bar of 0.50 and 1.60 for predicting no change"}}, "known_limit": "Against 12 measured cases on GaN and SiC, ten of this method's conduction edges were within about 0.8 eV, as often high as low. MgO's was about 3 eV too low, and that of an oxide of Al and Ti 1.5 eV too high. So a change in the barrier for electrons between insulators was no better than predicting none. Where our DFT code holds a lanthanide's 4f shell in the core, it uses pslibrary's PAW files with an added f projector. That projector was set by agreement with VASP, so a repeat in VASP isn't wholly independent.", "caveats": ["The learned potential treated Tb as Y. DFT has Tb with its 4f shell in the core, so the edges leave out any 4f levels.", "By our own rule, a cell is partly crystallised if its cations' strongest Bragg peak is over half a perfect crystal's. Glassy ones have 0.15 to 0.4 of it, and some lie between.", "The hybrid's gaps of these glasses can miss those of real films by about 2 eV either way. Silica's is 9.9 eV against a measured 8.9 (Afanas'ev and Stesmans, 2000), and MgO's barriers on GaN are 2.3 eV for holes and 0.1 for electrons, against a measured 1.2 and 2.8 (Supardan and colleagues, 2019)."], "quench_ps": 13.8, "partly_crystallised": false, "strongest_bragg_peak_of_the_cations": 0.353, "barriers_ev": {"electrons": -0.113, "holes": 2.382}, "r2scan_gap_at_one_k_point_ev": 0.704, "largest_force_left_ev_angstrom": 0.199, "structure_from_learned_potential": {"lattice_angstrom": [[9.228, 5.328, 0.0], [-9.228, 5.328, 0.0], [0.0, 0.0, 47.47]], "sites_fractional": [["Si", 0.0042, 0.502, 0.5789], ["Si", 0.1686, 0.8347, 0.5783], ["Si", 0.0003, 0.0019, 0.577], ["Si", 0.1646, 0.3341, 0.5765], ["Si", 0.3375, 0.6694, 0.5786], ["Si", 0.3314, 0.1692, 0.5787], ["Si", 0.5017, 0.5019, 0.5791], ["Si", 0.673, 0.8397, 0.5765], ["Si", 0.5044, 0.0012, 0.5784], ["Si", 0.6635, 0.3288, 0.5791], ["Si", 0.833, 0.6663, 0.5699], ["Si", 0.8359, 0.1691, 0.5764], ["C", 0.1696, 0.6692, 0.5648], ["C", 0.3349, 0.0026, 0.5654], ["C", 0.1667, 0.1674, 0.5638], ["C", 0.3357, 0.5017, 0.5649], ["C", 0.5025, 0.8345, 0.5642], ["C", 0.5002, 0.3347, 0.5653], ["C", 0.6664, 0.6672, 0.5637], ["C", 0.8371, 0.0028, 0.5629], ["C", 0.667, 0.1679, 0.5639], ["C", 0.8331, 0.498, 0.5655], ["C", 0.0013, 0.8339, 0.564], ["C", 0.0013, 0.3374, 0.5633], ["Si", 0.1678, 0.667, 0.5249], ["Si", 0.3341, 0.0006, 0.5251], ["Si", 0.1667, 0.1671, 0.5243], ["Si", 0.3337, 0.5003, 0.5248], ["Si", 0.5, 0.8338, 0.5246], ["Si", 0.4994, 0.3329, 0.525], ["Si", 0.6655, 0.6663, 0.5235], ["Si", 0.834, 0.001, 0.5239], ["Si", 0.666, 0.1665, 0.5245], ["Si", 0.8331, 0.4984, 0.5241], ["Si", 0.0009, 0.834, 0.5236], ["Si", 0.0005, 0.3344, 0.5242], ["C", 0.1667, 0.5, 0.5111], ["C", 0.3333, 0.8333, 0.5111], ["C", 0.1667, 1.0, 0.5111], ["C", 0.3333, 0.3333, 0.5111], ["C", 0.5, 0.6667, 0.5111], ["C", 0.5, 0.1667, 0.5111], ["C", 0.6667, 0.5, 0.5111], ["C", 0.8333, 0.8333, 0.5111], ["C", 0.6667, 1.0, 0.5111], ["C", 0.8333, 0.3333, 0.5111], ["C", 0.0, 0.6667, 0.5111], ["C", 0.0, 0.1667, 0.5111], ["Si", 0.1667, 0.5, 0.4712], ["Si", 0.3333, 0.8333, 0.4712], ["Si", 0.1667, 1.0, 0.4712], ["Si", 0.3333, 0.3333, 0.4712], ["Si", 0.5, 0.6667, 0.4712], ["Si", 0.5, 0.1667, 0.4712], ["Si", 0.6667, 0.5, 0.4712], ["Si", 0.8333, 0.8333, 0.4712], ["Si", 0.6667, 1.0, 0.4712], ["Si", 0.8333, 0.3333, 0.4712], ["Si", 0.0, 0.6667, 0.4712], ["Si", 0.0, 0.1667, 0.4712], ["C", 0.1667, 0.6667, 0.4579], ["C", 0.3333, 0.0, 0.4579], ["C", 0.1667, 0.1667, 0.4579], ["C", 0.3333, 0.5, 0.4579], ["C", 0.5, 0.8333, 0.4579], ["C", 0.5, 0.3333, 0.4579], ["C", 0.6667, 0.6667, 0.4579], ["C", 0.8333, 0.0, 0.4579], ["C", 0.6667, 0.1667, 0.4579], ["C", 0.8333, 0.5, 0.4579], ["C", 0.0, 0.8333, 0.4579], ["C", 0.0, 0.3333, 0.4579], ["Si", 0.1667, 0.6667, 0.4182], ["Si", 0.3333, 0.0, 0.4182], ["Si", 0.1667, 0.1667, 0.4182], ["Si", 0.3333, 0.5, 0.4182], ["Si", 0.5, 0.8333, 0.4182], ["Si", 0.5, 0.3333, 0.4182], ["Si", 0.6667, 0.6667, 0.4182], ["Si", 0.8333, 0.0, 0.4182], ["Si", 0.6667, 0.1667, 0.4182], ["Si", 0.8333, 0.5, 0.4182], ["Si", 0.0, 0.8333, 0.4182], ["Si", 0.0, 0.3333, 0.4182], ["C", 1.0, 0.5, 0.405], ["C", 0.1667, 0.8333, 0.405], ["C", 0.0, 0.0, 0.405], ["C", 0.1667, 0.3333, 0.405], ["C", 0.3333, 0.6667, 0.405], ["C", 0.3333, 0.1667, 0.405], ["C", 0.5, 0.5, 0.405], ["C", 0.6667, 0.8333, 0.405], ["C", 0.5, 1.0, 0.405], ["C", 0.6667, 0.3333, 0.405], ["C", 0.8333, 0.6667, 0.405], ["C", 0.8333, 0.1667, 0.405], ["Si", 1.0, 0.5, 0.3651], ["Si", 0.1667, 0.8333, 0.3651], ["Si", 0.0, 0.0, 0.3651], ["Si", 0.1667, 0.3333, 0.3651], ["Si", 0.3333, 0.6667, 0.3651], ["Si", 0.3333, 0.1667, 0.3651], ["Si", 0.5, 0.5, 0.3651], ["Si", 0.6667, 0.8333, 0.3651], ["Si", 0.5, 1.0, 0.3651], ["Si", 0.6667, 0.3333, 0.3651], ["Si", 0.8333, 0.6667, 0.3651], ["Si", 0.8333, 0.1667, 0.3651], ["C", 0.1667, 0.6667, 0.3518], ["C", 0.3333, 0.0, 0.3518], ["C", 0.1667, 0.1667, 0.3518], ["C", 0.3333, 0.5, 0.3518], ["C", 0.5, 0.8333, 0.3518], ["C", 0.5, 0.3333, 0.3518], ["C", 0.6667, 0.6667, 0.3518], ["C", 0.8333, 0.0, 0.3518], ["C", 0.6667, 0.1667, 0.3518], ["C", 0.8333, 0.5, 0.3518], ["C", 0.0, 0.8333, 0.3518], ["C", 0.0, 0.3333, 0.3518], ["H", 0.1667, 0.6667, 0.3293], ["H", 0.3333, 0.0, 0.3293], ["H", 0.1667, 0.1667, 0.3293], ["H", 0.3333, 0.5, 0.3293], ["H", 0.5, 0.8333, 0.3293], ["H", 0.5, 0.3333, 0.3293], ["H", 0.6667, 0.6667, 0.3293], ["H", 0.8333, 0.0, 0.3293], ["H", 0.6667, 0.1667, 0.3293], ["H", 0.8333, 0.5, 0.3293], ["H", 0.0, 0.8333, 0.3293], ["H", 0.0, 0.3333, 0.3293], ["Si", 0.0019, 0.5059, 0.9989], ["Si", 0.1726, 0.8355, 0.9999], ["Si", 0.9967, 0.0029, 0.9986], ["Si", 0.1666, 0.3347, 0.0008], ["Si", 0.3323, 0.6644, 0.9991], ["Si", 0.3339, 0.1667, 0.9986], ["Si", 0.5013, 0.503, 0.0002], ["Si", 0.6649, 0.8323, 0.9988], ["Si", 0.5017, 0.0043, 0.0006], ["Si", 0.67, 0.3375, 0.9987], ["Si", 0.8403, 0.6719, 0.9987], ["Si", 0.8356, 0.1721, 0.9995], ["C", 0.1687, 0.6686, 0.0133], ["C", 0.3353, 0.0037, 0.0134], ["C", 0.1669, 0.1665, 0.0124], ["C", 0.3341, 0.5007, 0.0136], ["C", 0.4998, 0.8341, 0.0124], ["C", 0.5, 0.3338, 0.0122], ["C", 0.6702, 0.6692, 0.0126], ["C", 0.8311, 0.0013, 0.0124], ["C", 0.6688, 0.1704, 0.013], ["C", 0.8347, 0.5034, 0.0126], ["C", 0.0046, 0.8386, 0.0122], ["C", 0.001, 0.3372, 0.0132], ["Si", 0.1669, 0.6668, 0.0528], ["Si", 0.3335, 0.0009, 0.0531], ["Si", 0.1668, 0.1662, 0.0526], ["Si", 0.3334, 0.5003, 0.0531], ["Si", 0.5, 0.8333, 0.0526], ["Si", 0.4998, 0.3331, 0.0525], ["Si", 0.6676, 0.6672, 0.0526], ["Si", 0.8328, 0.0, 0.0525], ["Si", 0.6673, 0.1676, 0.0528], ["Si", 0.8335, 0.5006, 0.0525], ["Si", 0.0007, 0.8342, 0.0525], ["Si", 0.9999, 0.3341, 0.0529], ["C", 0.1667, 0.5, 0.0662], ["C", 0.3333, 0.8333, 0.0662], ["C", 0.1667, 1.0, 0.0662], ["C", 0.3333, 0.3333, 0.0662], ["C", 0.5, 0.6667, 0.0662], ["C", 0.5, 0.1667, 0.0662], ["C", 0.6667, 0.5, 0.0662], ["C", 0.8333, 0.8333, 0.0662], ["C", 0.6667, 1.0, 0.0662], ["C", 0.8333, 0.3333, 0.0662], ["C", 0.0, 0.6667, 0.0662], ["C", 0.0, 0.1667, 0.0662], ["Si", 0.1667, 0.5, 0.1061], ["Si", 0.3333, 0.8333, 0.1061], ["Si", 0.1667, 1.0, 0.1061], ["Si", 0.3333, 0.3333, 0.1061], ["Si", 0.5, 0.6667, 0.1061], ["Si", 0.5, 0.1667, 0.1061], ["Si", 0.6667, 0.5, 0.1061], ["Si", 0.8333, 0.8333, 0.1061], ["Si", 0.6667, 1.0, 0.1061], ["Si", 0.8333, 0.3333, 0.1061], ["Si", 0.0, 0.6667, 0.1061], ["Si", 0.0, 0.1667, 0.1061], ["C", 0.1667, 0.6667, 0.1194], ["C", 0.3333, 0.0, 0.1194], ["C", 0.1667, 0.1667, 0.1194], ["C", 0.3333, 0.5, 0.1194], ["C", 0.5, 0.8333, 0.1194], ["C", 0.5, 0.3333, 0.1194], ["C", 0.6667, 0.6667, 0.1194], ["C", 0.8333, 0.0, 0.1194], ["C", 0.6667, 0.1667, 0.1194], ["C", 0.8333, 0.5, 0.1194], ["C", 0.0, 0.8333, 0.1194], ["C", 0.0, 0.3333, 0.1194], ["Si", 0.1667, 0.6667, 0.1591], ["Si", 0.3333, 0.0, 0.1591], ["Si", 0.1667, 0.1667, 0.1591], ["Si", 0.3333, 0.5, 0.1591], ["Si", 0.5, 0.8333, 0.1591], ["Si", 0.5, 0.3333, 0.1591], ["Si", 0.6667, 0.6667, 0.1591], ["Si", 0.8333, 0.0, 0.1591], ["Si", 0.6667, 0.1667, 0.1591], ["Si", 0.8333, 0.5, 0.1591], ["Si", 0.0, 0.8333, 0.1591], ["Si", 0.0, 0.3333, 0.1591], ["C", 1.0, 0.5, 0.1723], ["C", 0.1667, 0.8333, 0.1723], ["C", 0.0, 0.0, 0.1723], ["C", 0.1667, 0.3333, 0.1723], ["C", 0.3333, 0.6667, 0.1723], ["C", 0.3333, 0.1667, 0.1723], ["C", 0.5, 0.5, 0.1723], ["C", 0.6667, 0.8333, 0.1723], ["C", 0.5, 1.0, 0.1723], ["C", 0.6667, 0.3333, 0.1723], ["C", 0.8333, 0.6667, 0.1723], ["C", 0.8333, 0.1667, 0.1723], ["Si", 1.0, 0.5, 0.2122], ["Si", 0.1667, 0.8333, 0.2122], ["Si", 0.0, 0.0, 0.2122], ["Si", 0.1667, 0.3333, 0.2122], ["Si", 0.3333, 0.6667, 0.2122], ["Si", 0.3333, 0.1667, 0.2122], ["Si", 0.5, 0.5, 0.2122], ["Si", 0.6667, 0.8333, 0.2122], ["Si", 0.5, 1.0, 0.2122], ["Si", 0.6667, 0.3333, 0.2122], ["Si", 0.8333, 0.6667, 0.2122], ["Si", 0.8333, 0.1667, 0.2122], ["C", 0.1667, 0.6667, 0.2254], ["C", 0.3333, 0.0, 0.2254], ["C", 0.1667, 0.1667, 0.2254], ["C", 0.3333, 0.5, 0.2254], ["C", 0.5, 0.8333, 0.2254], ["C", 0.5, 0.3333, 0.2254], ["C", 0.6667, 0.6667, 0.2254], ["C", 0.8333, 0.0, 0.2254], ["C", 0.6667, 0.1667, 0.2254], ["C", 0.8333, 0.5, 0.2254], ["C", 0.0, 0.8333, 0.2254], ["C", 0.0, 0.3333, 0.2254], ["H", 0.1667, 0.6667, 0.248], ["H", 0.3333, 0.0, 0.248], ["H", 0.1667, 0.1667, 0.248], ["H", 0.3333, 0.5, 0.248], ["H", 0.5, 0.8333, 0.248], ["H", 0.5, 0.3333, 0.248], ["H", 0.6667, 0.6667, 0.248], ["H", 0.8333, 0.0, 0.248], ["H", 0.6667, 0.1667, 0.248], ["H", 0.8333, 0.5, 0.248], ["H", 0.0, 0.8333, 0.248], ["H", 0.0, 0.3333, 0.248], ["O", 0.7929, 0.8396, 0.9056], ["Tb", 0.0217, 0.3647, 0.9386], ["O", 0.0687, 0.991, 0.8564], ["Sc", 0.4723, 0.5264, 0.8226], ["O", 0.8473, 0.8586, 0.811], ["O", 0.5003, 0.5089, 0.9658], ["O", 0.1599, 0.8377, 0.6125], ["Tb", 0.6953, 0.1539, 0.7631], ["O", 0.5288, 0.4011, 0.706], ["O", 0.7707, 0.6091, 0.7482], ["Tb", 0.5002, 0.3372, 0.6429], ["O", 0.3741, 0.6472, 0.8163], ["O", 0.3826, 0.9391, 0.7152], ["O", 0.6602, 0.8233, 0.9638], ["O", 0.0054, 0.5131, 0.965], ["O", 0.8696, 0.1291, 0.7809], ["O", 0.6566, 0.5944, 0.8469], ["Tb", 0.2804, 0.0178, 0.8731], ["O", 0.5167, 0.5142, 0.6135], ["Tb", 0.7097, 0.1622, 0.6433], ["Sc", 0.1443, 0.1715, 0.6371], ["Tb", 0.5381, 0.8562, 0.7083], ["O", 0.0097, 0.9956, 0.611], ["O", 0.5372, 0.6225, 0.7773], ["O", 0.6562, 0.3206, 0.6134], ["Tb", 0.819, 0.9001, 0.8551], ["O", 0.6382, 0.9513, 0.8505], ["Tb", 0.0739, 0.9007, 0.8132], ["Tb", 0.2784, 0.4086, 0.7048], ["O", 0.5464, 0.4008, 0.8038], ["Tb", 0.3349, 0.8922, 0.6453], ["Tb", 0.768, 0.4988, 0.8185], ["O", 0.8377, 0.1683, 0.6096], ["O", 0.2981, 0.3466, 0.6603], ["O", 0.9636, 0.6741, 0.7992], ["Tb", 0.6864, 0.6531, 0.9376], ["Sc", 0.9154, 0.3426, 0.6987], ["O", 0.5058, 0.1925, 0.7508], ["O", 0.7905, 0.345, 0.8441], ["O", 0.8438, 0.1809, 0.9649], ["O", 0.3663, 0.6377, 0.7235], ["O", 0.6884, 0.8384, 0.6098], ["Tb", 0.5297, 0.4155, 0.7583], ["O", 0.9484, 0.5361, 0.7184], ["O", 0.2305, 0.1493, 0.9066], ["O", 0.6675, 0.3336, 0.9644], ["Tb", 0.5698, 0.7267, 0.6441], ["O", 0.0097, 0.5057, 0.6128], ["O", 0.045, 0.2337, 0.7195], ["Tb", 0.331, 0.3539, 0.9365], ["Tb", 0.9386, 0.2956, 0.8136], ["O", 0.2018, 0.4081, 0.9091], ["Tb", 0.0938, 0.1993, 0.7632], ["O", 0.152, 0.0222, 0.7731], ["O", 0.9184, 0.2277, 0.6659], ["O", 0.1198, 0.7721, 0.669], ["Tb", 0.3695, 0.8304, 0.9379], ["Tb", 0.4539, 0.8703, 0.8227], ["Tb", 0.9762, 0.8156, 0.6438], ["O", 0.3116, 0.3738, 0.7495], ["Tb", 0.5357, 0.184, 0.9344], ["O", 0.7493, 0.6774, 0.6626], ["Tb", 0.1233, 0.9579, 0.938], ["O", 0.1289, 0.4821, 0.6863], ["O", 0.6711, 0.9408, 0.669], ["O", 0.9867, 0.0064, 0.9638], ["O", 0.3305, 0.1609, 0.9625], ["Tb", 0.1882, 0.6906, 0.7059], ["Tb", 0.7236, 0.1537, 0.874], ["O", 0.7216, 0.152, 0.7174], ["O", 0.4685, 0.1228, 0.6605], ["O", 0.7405, 0.3565, 0.6784], ["O", 0.3458, 0.3656, 0.8527], ["Tb", 0.3116, 0.5863, 0.7702], ["O", 0.3221, 0.1815, 0.6135], ["O", 0.5025, 0.9461, 0.7786], ["O", 0.8538, 0.6848, 0.9642], ["O", 0.3419, 0.6695, 0.6133], ["O", 0.0387, 0.0139, 0.6663], ["O", 0.1546, 0.3294, 0.6109], ["O", 0.5191, 0.1822, 0.8819], ["Tb", 0.1629, 0.4951, 0.6405], ["O", 0.384, 0.7385, 0.6685], ["O", 0.1333, 0.3899, 0.789], ["O", 0.3301, 0.6583, 0.9649], ["Tb", 0.7616, 0.5564, 0.6995], ["O", 0.2435, 0.8846, 0.9088], ["Tb", 0.3218, 0.9628, 0.759], ["Tb", 0.8858, 0.0408, 0.6926], ["Tb", 0.5388, 0.3905, 0.8725], ["O", 0.2879, 0.9291, 0.8305], ["O", 0.7431, 0.884, 0.7273], ["Tb", 0.7504, 0.7928, 0.7684], ["O", 0.9313, 0.162, 0.8489], ["O", 0.9028, 0.1961, 0.9049], ["O", 0.1655, 0.3318, 0.9663], ["O", 0.8253, 0.3837, 0.7811], ["O", 0.1921, 0.8433, 0.9654], ["O", 0.5925, 0.0179, 0.9155], ["O", 0.4964, 0.0106, 0.966], ["Sc", 0.9499, 0.5831, 0.7613], ["Tb", 0.5379, 0.1886, 0.7041], ["O", 0.1769, 0.7115, 0.7553], ["Tb", 0.7794, 0.0049, 0.9335], ["Tb", 0.1255, 0.2388, 0.8767], ["O", 0.5102, 0.9972, 0.6126], ["O", 0.5516, 0.4371, 0.9153]]}, "structure_after_r2scan": {"lattice_angstrom": [[9.228, 5.328, 0.0], [-9.228, 5.328, 0.0], [0.0, 0.0, 47.47]], "sites_fractional": [["Si", 0.0028, 0.5006, 0.579], ["Si", 0.1663, 0.8325, 0.5783], ["Si", 0.9986, 0.0006, 0.5769], ["Si", 0.163, 0.3326, 0.5768], ["Si", 0.3361, 0.6678, 0.5784], ["Si", 0.33, 0.1675, 0.5787], ["Si", 0.5001, 0.4998, 0.5789], ["Si", 0.6721, 0.8379, 0.5768], ["Si", 0.5018, 0.9985, 0.5784], ["Si", 0.6621, 0.3272, 0.5791], ["Si", 0.8312, 0.6645, 0.5693], ["Si", 0.8343, 0.1672, 0.5769], ["C", 0.1682, 0.6677, 0.5649], ["C", 0.333, 0.0009, 0.5656], ["C", 0.1657, 0.1665, 0.564], ["C", 0.3339, 0.4999, 0.565], ["C", 0.5017, 0.8329, 0.5644], ["C", 0.499, 0.333, 0.5653], ["C", 0.6648, 0.6656, 0.5637], ["C", 0.8355, 0.0014, 0.5631], ["C", 0.6655, 0.1659, 0.5642], ["C", 0.8318, 0.4965, 0.5655], ["C", 0.9997, 0.8324, 0.564], ["C", 0.9997, 0.3355, 0.5636], ["Si", 0.1677, 0.6667, 0.5249], ["Si", 0.3338, 0.0003, 0.5251], ["Si", 0.1665, 0.1671, 0.5244], ["Si", 0.3333, 0.4997, 0.5249], ["Si", 0.5001, 0.8336, 0.5247], ["Si", 0.499, 0.3325, 0.525], ["Si", 0.6653, 0.6662, 0.5234], ["Si", 0.8338, 0.0009, 0.5241], ["Si", 0.6657, 0.1661, 0.5247], ["Si", 0.8329, 0.4982, 0.524], ["Si", 0.0005, 0.8337, 0.5234], ["Si", 0.0004, 0.334, 0.5244], ["C", 0.1667, 0.5, 0.5111], ["C", 0.3333, 0.8333, 0.5111], ["C", 0.1667, 1.0, 0.5111], ["C", 0.3333, 0.3333, 0.5111], ["C", 0.5, 0.6667, 0.5111], ["C", 0.5, 0.1667, 0.5111], ["C", 0.6667, 0.5, 0.5111], ["C", 0.8333, 0.8333, 0.5111], ["C", 0.6667, 1.0, 0.5111], ["C", 0.8333, 0.3333, 0.5111], ["C", 0.0, 0.6667, 0.5111], ["C", 0.0, 0.1667, 0.5111], ["Si", 0.1667, 0.5, 0.4712], ["Si", 0.3333, 0.8333, 0.4712], ["Si", 0.1667, 1.0, 0.4712], ["Si", 0.3333, 0.3333, 0.4712], ["Si", 0.5, 0.6667, 0.4712], ["Si", 0.5, 0.1667, 0.4712], ["Si", 0.6667, 0.5, 0.4712], ["Si", 0.8333, 0.8333, 0.4712], ["Si", 0.6667, 1.0, 0.4712], ["Si", 0.8333, 0.3333, 0.4712], ["Si", 0.0, 0.6667, 0.4712], ["Si", 0.0, 0.1667, 0.4712], ["C", 0.1667, 0.6667, 0.4579], ["C", 0.3333, 0.0, 0.4579], ["C", 0.1667, 0.1667, 0.4579], ["C", 0.3333, 0.5, 0.4579], ["C", 0.5, 0.8333, 0.4579], ["C", 0.5, 0.3333, 0.4579], ["C", 0.6667, 0.6667, 0.4579], ["C", 0.8333, 0.0, 0.4579], ["C", 0.6667, 0.1667, 0.4579], ["C", 0.8333, 0.5, 0.4579], ["C", 0.0, 0.8333, 0.4579], ["C", 0.0, 0.3333, 0.4579], ["Si", 0.1667, 0.6667, 0.4182], ["Si", 0.3333, 0.0, 0.4182], ["Si", 0.1667, 0.1667, 0.4182], ["Si", 0.3333, 0.5, 0.4182], ["Si", 0.5, 0.8333, 0.4182], ["Si", 0.5, 0.3333, 0.4182], ["Si", 0.6667, 0.6667, 0.4182], ["Si", 0.8333, 0.0, 0.4182], ["Si", 0.6667, 0.1667, 0.4182], ["Si", 0.8333, 0.5, 0.4182], ["Si", 0.0, 0.8333, 0.4182], ["Si", 0.0, 0.3333, 0.4182], ["C", 1.0, 0.5, 0.405], ["C", 0.1667, 0.8333, 0.405], ["C", 0.0, 0.0, 0.405], ["C", 0.1667, 0.3333, 0.405], ["C", 0.3333, 0.6667, 0.405], ["C", 0.3333, 0.1667, 0.405], ["C", 0.5, 0.5, 0.405], ["C", 0.6667, 0.8333, 0.405], ["C", 0.5, 1.0, 0.405], ["C", 0.6667, 0.3333, 0.405], ["C", 0.8333, 0.6667, 0.405], ["C", 0.8333, 0.1667, 0.405], ["Si", 1.0, 0.5, 0.3651], ["Si", 0.1667, 0.8333, 0.3651], ["Si", 0.0, 0.0, 0.3651], ["Si", 0.1667, 0.3333, 0.3651], ["Si", 0.3333, 0.6667, 0.3651], ["Si", 0.3333, 0.1667, 0.3651], ["Si", 0.5, 0.5, 0.3651], ["Si", 0.6667, 0.8333, 0.3651], ["Si", 0.5, 1.0, 0.3651], ["Si", 0.6667, 0.3333, 0.3651], ["Si", 0.8333, 0.6667, 0.3651], ["Si", 0.8333, 0.1667, 0.3651], ["C", 0.1667, 0.6667, 0.3518], ["C", 0.3333, 0.0, 0.3518], ["C", 0.1667, 0.1667, 0.3518], ["C", 0.3333, 0.5, 0.3518], ["C", 0.5, 0.8333, 0.3518], ["C", 0.5, 0.3333, 0.3518], ["C", 0.6667, 0.6667, 0.3518], ["C", 0.8333, 0.0, 0.3518], ["C", 0.6667, 0.1667, 0.3518], ["C", 0.8333, 0.5, 0.3518], ["C", 0.0, 0.8333, 0.3518], ["C", 0.0, 0.3333, 0.3518], ["H", 0.1667, 0.6667, 0.3293], ["H", 0.3333, 0.0, 0.3293], ["H", 0.1667, 0.1667, 0.3293], ["H", 0.3333, 0.5, 0.3293], ["H", 0.5, 0.8333, 0.3293], ["H", 0.5, 0.3333, 0.3293], ["H", 0.6667, 0.6667, 0.3293], ["H", 0.8333, 0.0, 0.3293], ["H", 0.6667, 0.1667, 0.3293], ["H", 0.8333, 0.5, 0.3293], ["H", 0.0, 0.8333, 0.3293], ["H", 0.0, 0.3333, 0.3293], ["Si", 0.001, 0.5036, 0.9992], ["Si", 0.1699, 0.8343, 0.0], ["Si", 0.9975, 0.001, 0.9988], ["Si", 0.1646, 0.3319, 0.0011], ["Si", 0.3306, 0.6628, 0.9995], ["Si", 0.336, 0.1651, 0.9993], ["Si", 0.4945, 0.4956, 0.0006], ["Si", 0.6619, 0.8258, 0.9995], ["Si", 0.4994, 0.9995, 0.0013], ["Si", 0.6698, 0.3369, 0.9996], ["Si", 0.8389, 0.6689, 0.9994], ["Si", 0.8326, 0.1676, 1.0], ["C", 0.1672, 0.6674, 0.0132], ["C", 0.3338, 0.0002, 0.0137], ["C", 0.1672, 0.165, 0.0124], ["C", 0.3312, 0.4985, 0.0138], ["C", 0.4989, 0.831, 0.0129], ["C", 0.5002, 0.3321, 0.0131], ["C", 0.6668, 0.6629, 0.0125], ["C", 0.8298, 0.9976, 0.0123], ["C", 0.6669, 0.1679, 0.013], ["C", 0.835, 0.5021, 0.013], ["C", 0.0023, 0.8361, 0.0125], ["C", 0.9989, 0.334, 0.0132], ["Si", 0.1667, 0.6667, 0.0528], ["Si", 0.3331, 0.0001, 0.0531], ["Si", 0.1668, 0.1659, 0.0526], ["Si", 0.3327, 0.4998, 0.0532], ["Si", 0.4997, 0.8327, 0.0528], ["Si", 0.4999, 0.3328, 0.0528], ["Si", 0.6668, 0.6657, 0.0527], ["Si", 0.8324, 0.9993, 0.0525], ["Si", 0.6668, 0.167, 0.0529], ["Si", 0.8336, 0.5005, 0.0527], ["Si", 0.0004, 0.8338, 0.0526], ["Si", 0.9996, 0.3336, 0.0529], ["C", 0.1667, 0.5, 0.0662], ["C", 0.3333, 0.8333, 0.0662], ["C", 0.1667, 1.0, 0.0662], ["C", 0.3333, 0.3333, 0.0662], ["C", 0.5, 0.6667, 0.0662], ["C", 0.5, 0.1667, 0.0662], ["C", 0.6667, 0.5, 0.0662], ["C", 0.8333, 0.8333, 0.0662], ["C", 0.6667, 1.0, 0.0662], ["C", 0.8333, 0.3333, 0.0662], ["C", 0.0, 0.6667, 0.0662], ["C", 0.0, 0.1667, 0.0662], ["Si", 0.1667, 0.5, 0.1061], ["Si", 0.3333, 0.8333, 0.1061], ["Si", 0.1667, 1.0, 0.1061], ["Si", 0.3333, 0.3333, 0.1061], ["Si", 0.5, 0.6667, 0.1061], ["Si", 0.5, 0.1667, 0.1061], ["Si", 0.6667, 0.5, 0.1061], ["Si", 0.8333, 0.8333, 0.1061], ["Si", 0.6667, 1.0, 0.1061], ["Si", 0.8333, 0.3333, 0.1061], ["Si", 0.0, 0.6667, 0.1061], ["Si", 0.0, 0.1667, 0.1061], ["C", 0.1667, 0.6667, 0.1194], ["C", 0.3333, 0.0, 0.1194], ["C", 0.1667, 0.1667, 0.1194], ["C", 0.3333, 0.5, 0.1194], ["C", 0.5, 0.8333, 0.1194], ["C", 0.5, 0.3333, 0.1194], ["C", 0.6667, 0.6667, 0.1194], ["C", 0.8333, 0.0, 0.1194], ["C", 0.6667, 0.1667, 0.1194], ["C", 0.8333, 0.5, 0.1194], ["C", 0.0, 0.8333, 0.1194], ["C", 0.0, 0.3333, 0.1194], ["Si", 0.1667, 0.6667, 0.1591], ["Si", 0.3333, 0.0, 0.1591], ["Si", 0.1667, 0.1667, 0.1591], ["Si", 0.3333, 0.5, 0.1591], ["Si", 0.5, 0.8333, 0.1591], ["Si", 0.5, 0.3333, 0.1591], ["Si", 0.6667, 0.6667, 0.1591], ["Si", 0.8333, 0.0, 0.1591], ["Si", 0.6667, 0.1667, 0.1591], ["Si", 0.8333, 0.5, 0.1591], ["Si", 0.0, 0.8333, 0.1591], ["Si", 0.0, 0.3333, 0.1591], ["C", 1.0, 0.5, 0.1723], ["C", 0.1667, 0.8333, 0.1723], ["C", 0.0, 0.0, 0.1723], ["C", 0.1667, 0.3333, 0.1723], ["C", 0.3333, 0.6667, 0.1723], ["C", 0.3333, 0.1667, 0.1723], ["C", 0.5, 0.5, 0.1723], ["C", 0.6667, 0.8333, 0.1723], ["C", 0.5, 1.0, 0.1723], ["C", 0.6667, 0.3333, 0.1723], ["C", 0.8333, 0.6667, 0.1723], ["C", 0.8333, 0.1667, 0.1723], ["Si", 1.0, 0.5, 0.2122], ["Si", 0.1667, 0.8333, 0.2122], ["Si", 0.0, 0.0, 0.2122], ["Si", 0.1667, 0.3333, 0.2122], ["Si", 0.3333, 0.6667, 0.2122], ["Si", 0.3333, 0.1667, 0.2122], ["Si", 0.5, 0.5, 0.2122], ["Si", 0.6667, 0.8333, 0.2122], ["Si", 0.5, 1.0, 0.2122], ["Si", 0.6667, 0.3333, 0.2122], ["Si", 0.8333, 0.6667, 0.2122], ["Si", 0.8333, 0.1667, 0.2122], ["C", 0.1667, 0.6667, 0.2254], ["C", 0.3333, 0.0, 0.2254], ["C", 0.1667, 0.1667, 0.2254], ["C", 0.3333, 0.5, 0.2254], ["C", 0.5, 0.8333, 0.2254], ["C", 0.5, 0.3333, 0.2254], ["C", 0.6667, 0.6667, 0.2254], ["C", 0.8333, 0.0, 0.2254], ["C", 0.6667, 0.1667, 0.2254], ["C", 0.8333, 0.5, 0.2254], ["C", 0.0, 0.8333, 0.2254], ["C", 0.0, 0.3333, 0.2254], ["H", 0.1667, 0.6667, 0.248], ["H", 0.3333, 0.0, 0.248], ["H", 0.1667, 0.1667, 0.248], ["H", 0.3333, 0.5, 0.248], ["H", 0.5, 0.8333, 0.248], ["H", 0.5, 0.3333, 0.248], ["H", 0.6667, 0.6667, 0.248], ["H", 0.8333, 0.0, 0.248], ["H", 0.6667, 0.1667, 0.248], ["H", 0.8333, 0.5, 0.248], ["H", 0.0, 0.8333, 0.248], ["H", 0.0, 0.3333, 0.248], ["O", 0.8, 0.8122, 0.9093], ["Tb", 0.0127, 0.3548, 0.939], ["O", 0.0241, 0.956, 0.8562], ["Sc", 0.4287, 0.4925, 0.8302], ["O", 0.8101, 0.7733, 0.814], ["O", 0.4796, 0.4871, 0.9661], ["O", 0.1534, 0.8334, 0.6126], ["Tb", 0.6689, 0.1397, 0.7648], ["O", 0.5199, 0.3971, 0.7088], ["O", 0.7673, 0.6055, 0.7516], ["Tb", 0.4983, 0.3346, 0.643], ["O", 0.3588, 0.6285, 0.818], ["O", 0.3684, 0.9268, 0.7164], ["O", 0.6529, 0.8038, 0.9647], ["O", 0.003, 0.5092, 0.9652], ["O", 0.8488, 0.1227, 0.784], ["O", 0.6202, 0.5819, 0.8531], ["Tb", 0.2457, 0.9924, 0.8762], ["O", 0.514, 0.5112, 0.6135], ["Tb", 0.6966, 0.1539, 0.6426], ["Sc", 0.1426, 0.1671, 0.6366], ["Tb", 0.5199, 0.8402, 0.7082], ["O", 0.008, 0.9941, 0.611], ["O", 0.5247, 0.6278, 0.7711], ["O", 0.6535, 0.3179, 0.6136], ["Tb", 0.7741, 0.8296, 0.8591], ["O", 0.6274, 0.9223, 0.8523], ["Tb", 0.0537, 0.8701, 0.8149], ["Tb", 0.257, 0.3954, 0.7054], ["O", 0.5193, 0.4076, 0.8055], ["Tb", 0.3252, 0.8839, 0.6451], ["Tb", 0.7456, 0.5168, 0.8193], ["O", 0.8357, 0.165, 0.6103], ["O", 0.2923, 0.3409, 0.661], ["O", 0.9717, 0.6381, 0.8036], ["Tb", 0.6649, 0.6175, 0.9396], ["Sc", 0.8949, 0.3292, 0.6995], ["O", 0.4791, 0.1795, 0.7522], ["O", 0.7309, 0.3495, 0.8496], ["O", 0.8361, 0.1717, 0.9651], ["O", 0.3435, 0.6225, 0.7228], ["O", 0.6886, 0.8345, 0.6103], ["Tb", 0.512, 0.4109, 0.7589], ["O", 0.9305, 0.5205, 0.72], ["O", 0.1735, 0.1, 0.9089], ["O", 0.6738, 0.3424, 0.9651], ["Tb", 0.5563, 0.7162, 0.6431], ["O", 0.0069, 0.5052, 0.613], ["O", 0.0229, 0.22, 0.7205], ["Tb", 0.3078, 0.3163, 0.9361], ["Tb", 0.9205, 0.3121, 0.8136], ["O", 0.1857, 0.3847, 0.9086], ["Tb", 0.0689, 0.187, 0.7647], ["O", 0.1122, 0.9943, 0.7745], ["O", 0.8965, 0.2136, 0.6672], ["O", 0.1059, 0.7657, 0.6693], ["Tb", 0.3506, 0.8223, 0.938], ["Tb", 0.4344, 0.8519, 0.8254], ["Tb", 0.965, 0.8101, 0.6432], ["O", 0.2894, 0.3619, 0.7511], ["Tb", 0.5341, 0.1795, 0.9375], ["O", 0.7383, 0.6725, 0.6635], ["Tb", 0.0423, 0.8764, 0.9356], ["O", 0.1079, 0.467, 0.6866], ["O", 0.6507, 0.9303, 0.669], ["O", 0.9877, 0.0016, 0.964], ["O", 0.3483, 0.1662, 0.9641], ["Tb", 0.17, 0.6783, 0.7061], ["Tb", 0.7053, 0.1297, 0.8755], ["O", 0.7034, 0.1465, 0.7192], ["O", 0.455, 0.1132, 0.661], ["O", 0.7223, 0.3496, 0.679], ["O", 0.3244, 0.3222, 0.856], ["Tb", 0.2975, 0.5792, 0.7703], ["O", 0.3206, 0.1792, 0.6137], ["O", 0.4753, 0.9331, 0.7816], ["O", 0.8532, 0.6828, 0.9642], ["O", 0.3409, 0.6686, 0.6133], ["O", 0.0333, 0.0097, 0.6664], ["O", 0.1536, 0.3282, 0.6114], ["O", 0.4837, 0.1368, 0.8854], ["Tb", 0.161, 0.4952, 0.6408], ["O", 0.3622, 0.7197, 0.6684], ["O", 0.111, 0.3849, 0.7887], ["O", 0.3273, 0.658, 0.9652], ["Tb", 0.7502, 0.5501, 0.7006], ["O", 0.1948, 0.8342, 0.9076], ["Tb", 0.2984, 0.9492, 0.7599], ["Tb", 0.8706, 0.0281, 0.6918], ["Tb", 0.5369, 0.3522, 0.8723], ["O", 0.2655, 0.9073, 0.8334], ["O", 0.7294, 0.8751, 0.7268], ["Tb", 0.7404, 0.7864, 0.7684], ["O", 0.9146, 0.1919, 0.8495], ["O", 0.8866, 0.1737, 0.9056], ["O", 0.1592, 0.3265, 0.9665], ["O", 0.7867, 0.3679, 0.7822], ["O", 0.1817, 0.8426, 0.9653], ["O", 0.5842, 0.9924, 0.9159], ["O", 0.4933, 0.0006, 0.9666], ["Sc", 0.9345, 0.5661, 0.7631], ["Tb", 0.5203, 0.1789, 0.705], ["O", 0.1606, 0.6997, 0.7555], ["Tb", 0.7705, 0.9873, 0.9358], ["Tb", 0.0889, 0.2087, 0.878], ["O", 0.5038, 0.9918, 0.6127], ["O", 0.5381, 0.3969, 0.9161]]}, "definitions": "The barrier for holes is the channel's valence edge less the insulator's, and that for electrons is the insulator's conduction edge less the channel's. By our own rule, the glass's valence edge passes over one filled level for every 20 anions, which in oxides usually puts it 0.2 to 0.7 eV under the highest, and with nitrogen can put it further. Its conduction edge passes over up to as many empty levels that are spread over fewer than ten atoms.", "run_times": ["r²SCAN and HSE06 on the channel's crystal in our DFT code (8 atoms): 8 s on 16 vCPUs (Intel Xeon).", "melt, quench and vibrations of the glass with PET-MAD, 6 runs (100 atoms): 1,042 to 1,573 s each on 4 vCPUs (AMD EPYC, Intel Xeon).", "r²SCAN relaxation of the glass in our DFT code, 6 runs (100 atoms): 205 to 774 s each on 16 vCPUs (Intel Xeon).", "levels of the glass in our DFT code, once with HSE06 and twice with dielectric-dependent PBE0, 6 runs (100 atoms): 378 to 716 s each on 16 vCPUs (Intel Xeon).", "melt and quench of the insulator on the channel with PET-MAD, 10 runs (275 atoms): 1,045 to 3,206 s each on 16 vCPUs (AMD EPYC, Intel Xeon).", "r²SCAN relaxation of the stack in our DFT code, 10 runs (371 atoms): 360 to 822 s each on 16 vCPUs (Intel Xeon)."]}